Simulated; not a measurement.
{"formula": "Tl2BaMo2O8", "space_group": "R-3m", "property": "quasiparticle band gap", "method": {"name": "G₀W₀ from r²SCAN, without phonons or spin–orbit coupling, but for the values that name the coupling", "program": "dft", "known_error": "In our tests on 47 oxides of early transition metals, G₀W₀ from r²SCAN was nearly always too wide: by 0.3 eV on average against ten band gaps, and by 1.2 against 37 edges of absorption. With Ti, V or Cr that is probably partly because our basis is incomplete."}, "notes": ["For the gap with spin–orbit coupling, each band edge is moved as the coupling moves it in r²SCAN.", "Excitons absorb light below this gap: by some tens of meV in a covalent semiconductor, by up to several tenths of an eV in an oxide, and by 1 to 4 eV where molecular ions or separate groups, such as NO₂⁻ or VO₄³⁻, hold them.", "The DFT code gives the quasiparticle levels, and our own scripts extrapolate them in plane waves and k-points and interpolate them onto a denser mesh of k-points.", "Coordinates of k are in the reciprocal axes of the conventional cell."], "values": {"band_gap_eV": 5.82, "gap_type": "indirect, but nearly direct", "valence_top_at": "zone-boundary point k = (0.5, 0, 0.5)", "conduction_bottom_at": "near k = (0, 0.29, 0.4)", "least_direct_gap_eV": 5.87, "least_direct_gap_at": "zone-boundary point k = (0.5, 0, 0.5)", "numerical_error_eV": 0.06, "quasiparticle_weight_at_valence_top": 0.79, "quasiparticle_weight_at_conduction_bottom": 0.79, "gap_between_the_same_states_in_r²SCAN_eV": 3.94, "gap_between_the_same_states_with_bare_exchange_eV": 12.0, "band_gap_with_spin_orbit_eV": 5.75, "gap_type_with_spin_orbit": "direct, or nearly so", "conduction_bottom_with_spin_orbit_at": "zone-boundary point k = (0.5, 0, 0.5)", "least_direct_gap_with_spin_orbit_eV": 5.75}, "structure": {"cell": {"a": 6.061, "c": 22.039}, "sites": [["Tl", "6c", 0, 0, 0.1944], ["Ba", "3a", 0, 0, 0], ["Mo", "6c", 0, 0, 0.4018], ["O", "6c", 0, 0, 0.322], ["O", "18h", 0.1602, 0.8398, 0.5727]], "relaxed_in": "r²SCAN", "starting_structure": "a calculated one from the Materials Cloud three-dimensional crystals database, as copied in the data set Massive Atomic Diversity"}, "ground_state": {"method": "r²SCAN", "program": "dft", "energy_above_hull_meV_per_atom": 12, "band_gap_eV": 3.94, "band_gap_with_spin_orbit_eV": 3.86, "magnetic_order": "none"}, "notes_on_the_results": {"notes": ["Other k-points, in another valley or along a flat band, lie so near an edge in energy that whether the gap is direct is too close to tell. Taken at face value, the conduction band is 0.05 eV higher at the zone-boundary point k = (0.5, 0, 0.5) than at a point near k = (0, 0.29, 0.4).", "On 32 k-points, with the screening and the empty bands cut off at 100 eV, G₀W₀'s gap is an unconverged 5.75 eV. Extrapolating the mesh, from 16 and 32 points, changes that by −0.01 eV. Extrapolating the basis, by runs with harder PAW files and cutoffs of up to 260 eV on a coarser mesh, and by a remainder that is fitted to higher cutoffs in small cells, changes it by +0.08 eV. An edge lies between the mesh's points, where the correction is interpolated. The numerical error is about ±0.06 eV, mostly from the basis."]}, "run_times": {"this_property": ["G₀W₀@r²SCAN quasiparticle energies with their ground state, 4 runs (13 atoms): from 12 s (4 k-points, 587 bands, 100 eV screening cutoff) to 44 s (4 k-points, 1,189 bands, 165 eV screening cutoff) on 4 vCPUs (Intel Xeon), summing to 1.8 min.", "G₀W₀@r²SCAN quasiparticle energies with their ground state, 2 runs (13 atoms): 16 s (32 k-points, 587 bands, 100 eV screening cutoff) and 55 s (4 k-points, 2,289 bands, 260 eV screening cutoff) on 16 vCPUs (Intel Xeon).", "r²SCAN single point with band energies, 2 runs (13 atoms, 49 k-points): 6 s (bands at 4 k-points) and 6 s (bands at 2 k-points) on 4 vCPUs (Intel Xeon).", "r²SCAN+SOC single point with band energies (13 atoms, 49 k-points, with a search for the band edges over many further k-points): 17 s on 16 vCPUs (Intel Xeon).", "Together these used 31 vCPU-minutes."]}}